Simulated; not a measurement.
{"series": "adsorption of a growth species, as the reaction changes (crystal: GaN; face: (0001)-2×2 with metal adatoms; cover: none)", "what_changes": "the reaction", "about": "These values are gathered from the members' own records, and the series may have further members that aren't given here. A pair of members is compared in the methods that have both. The methods disagree on it if two put it in opposite orders, each by more than any stated margin, and it's otherwise too close to tell if one is within that margin. Signs are counted likewise. A percentage is null where the mean size is within the margin. Agreement between methods doesn't show that they're right.", "quantities": [{"quantity": "the adsorption energy, in eV", "methods_and_checks": ["Plane-wave PAW DFT on slabs in the DFT code, with no zero-point terms. A learned potential proposed the structures, r²SCAN+rVV10 converged them, and any other method is a single point on those. This sort of step hasn't been checked against measurements. Where 17 of our saddles' energies from the gas were set against experiments, mostly for small molecules on silicon and metals, r²SCAN+rVV10 was off by 0.38 eV on average (70% of their mean size), and too low in 16. On the same structures the error was 0.30 eV (55%) in rev-vdW-DF2, 0.28 eV (51%) in RPBE. RPBE has no dispersion term, so can put a state that dispersion binds, as it does a large adsorbed molecule, far too high. The methods' agreement is therefore also counted without it."], "members": [{"member": "AlCH₃(g) → AlCH₃*", "r²SCAN+rVV10": -3.15, "HSE06-D3(BJ)": -3.17, "rev-vdW-DF2": -2.73, "RPBE": -2.34}, {"member": "GaCH₃(g) → GaCH₃*", "r²SCAN+rVV10": -2.83, "HSE06-D3(BJ)": -2.85, "rev-vdW-DF2": -2.39, "RPBE": -1.88}, {"member": "GaCl(g) → GaCl*", "r²SCAN+rVV10": -1.98, "HSE06-D3(BJ)": -2.06, "rev-vdW-DF2": -1.54, "RPBE": -1.07}, {"member": "GaH(g) → GaH*", "r²SCAN+rVV10": -2.95, "HSE06-D3(BJ)": -2.95, "rev-vdW-DF2": -2.49, "RPBE": -2.05, "ωB97M-V": -2.58}, {"member": "InCH₃(g) → InCH₃*", "r²SCAN+rVV10": -2.59, "HSE06-D3(BJ)": -2.68, "rev-vdW-DF2": -2.19, "RPBE": -1.61}], "agreement": {"margin": 0.03, "all methods but RPBE": {"on_each_member's_sign": {"agree": 5, "disagree": 0}, "on_each_pair's_order": {"agree": 10, "disagree": 0}}, "all methods": {"on_each_member's_sign": {"agree": 5, "disagree": 0}, "on_each_pair's_order": {"agree": 10, "disagree": 0}}, "HSE06-D3(BJ) against r²SCAN+rVV10": {"on_each_member's_sign": {"agree": 5, "disagree": 0}, "on_each_pair's_order": {"agree": 10, "disagree": 0}, "mean_difference": -0.042, "mean_absolute_difference_as_percent_of_the_mean_size": 1.6, "mean_absolute_difference_in_changes_between_members_as_percent_of_their_mean_size": 8.9}, "rev-vdW-DF2 against r²SCAN+rVV10": {"on_each_member's_sign": {"agree": 5, "disagree": 0}, "on_each_pair's_order": {"agree": 10, "disagree": 0}, "mean_difference": 0.432, "mean_absolute_difference_as_percent_of_the_mean_size": 16.0, "mean_absolute_difference_in_changes_between_members_as_percent_of_their_mean_size": 5.2}, "RPBE against r²SCAN+rVV10": {"on_each_member's_sign": {"agree": 5, "disagree": 0}, "on_each_pair's_order": {"agree": 10, "disagree": 0}, "mean_difference": 0.91, "mean_absolute_difference_as_percent_of_the_mean_size": 33.7, "mean_absolute_difference_in_changes_between_members_as_percent_of_their_mean_size": 14.4}}}]}